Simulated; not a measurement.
{"formula": "PtCu3", "space_group": "Pm-3m", "property": "lattice thermal conductivity", "of": {"temperature_K": 600}, "method": {"name": "the phonons' Boltzmann equation with three-phonon, four-phonon and isotope scattering but none by electrons, and wave-like tunnelling between branches, on forces from r²SCAN", "program": "The DFT code, phono3py 4.13 and FourPhonon 1.3, with our own scripts for the force constants", "known_error": "In our test on six metals, against the lattice's part in published calculations that have the electrons' scattering, three came within 15% and three were about 2 to 4 times too high, and four carbides and nitrides that we checked for their high values were 4 to 9 times too high."}, "notes": ["The conductivity is a mean over directions, for the perfect lattice as it is at 0 K, whether or not that survives to this temperature.", "The force constants were fitted to the forces in 72 randomly displaced supercells, without the long-range forces of Born charges, which need a gap.", "In r²SCAN the crystal has no gap, or one of under 0.1 eV. Heat that electrons carry, which is most of a good metal's, is left out, and so is their scattering of phonons. In our test, InAs, InSb and black phosphorus, whose calculated gaps are under 0.1 eV, came within 13% of their measured conductivities. Cu, TiC and θ-TaN came within 15% of the lattice's part in published calculations that have that scattering, but W was 4 times as high. Al was about 2 to 3.5 times as high as published even without it.", "The strongest bonds set the cubic forces' share, which says little of a loosely held atom.", "The carriers' medians are weighted by the heat that each mode carries, and that of the free path needn't be the product of the other two. These medians follow whichever modes still carry the heat, so more scattering can raise them.", "Branches are counted from the lowest at each wavevector.", "The phonons' mesh has 3,375 wavevectors, and a listed mode's share of the heat is that of all its equivalent wavevectors together. The modes nearest Γ also stand for the longer waves that the mesh misses, so their shares, and those of the lowest frequencies, depend on the mesh. The four-phonon rates are sampled at random, so the lifetime and share of a mode that is scattered mostly that way can be far off.", "Tunnelling between branches is in the conductivity, and is left out of the shares of the heat and of the medians. Tunnelling isn't calculated again for any figure in grains, with one isotope or without four-phonon scattering.", "The grains' walls are taken to scatter every phonon.", "The heat capacity and the diffusivity too are the vibrations' alone.", "The supercells' electrons are smeared by 0.2 eV, which weakens any anomaly that comes from the Fermi surface.", "Wavevectors q are in the reciprocal axes of the conventional cell.", "The values leave out spin–orbit coupling."], "caution": "Some of these results are doubtful; see the notes after them.", "structure": {"cell": {"a": 3.684}, "sites": [["Pt", "1a", 0, 0, 0], ["Cu", "3c", 0, 0.5, 0.5]], "relaxed_in": "r²SCAN", "starting_structure": "a calculated one from the Materials Project"}, "values": {"conductivity_W_per_m_K": 2.7, "isotopically_pure_conductivity_W_per_m_K": 2.7, "conductivity_in_100_nm_grains_W_per_m_K": 2.3, "lattice_thermal_diffusivity_mm2_per_s": 0.82, "isochoric_heat_capacity_MJ_per_m3_K": 3.27, "heat_carriers": {"median_free_path_nm": 5.9, "median_speed_km_per_s": 2.3, "median_lifetime_ps": 2.4, "percent_of_heat_capacity_that_carries_half_the_heat": 2.3}, "frequency_below_which_heat_is_carried_cm-1": {"50%": 74, "90%": 165}, "percent_of_heat_by_frequency_cm-1": {"0 to 20": 5, "20 to 40": 19, "40 to 60": 14, "60 to 80": 19, "80 to 100": 16, "100 to 120": 10, "120 to 140": 3, "140 to 160": 2, "160 to 180": 6, "180 to 200": 3, "over 200": 3}, "percent_of_heat_by_branch": {"1": 21, "2": 22, "3": 39, "4": 2, "5": 3, "6": 3, "7 to 12": 10}, "modes_that_carry_the_most_heat": [{"branch": 3, "at": "q = (1/15, 0, 0)", "equivalent_wavevectors": 6, "frequency_cm-1": 26, "speed_km_per_s": 4.2, "lifetime_ps": 56, "percent_of_heat": 10.9}, {"branch": 3, "at": "q = (1/15, 1/15, 0)", "equivalent_wavevectors": 12, "frequency_cm-1": 40, "speed_km_per_s": 4.6, "lifetime_ps": 9.0, "percent_of_heat": 3.5}, {"branch": 3, "at": "q = (2/15, 1/15, 0)", "equivalent_wavevectors": 24, "frequency_cm-1": 61, "speed_km_per_s": 4.2, "lifetime_ps": 5.7, "percent_of_heat": 3.0}, {"branch": 3, "at": "q = (2/15, 1/15, 1/15)", "equivalent_wavevectors": 24, "frequency_cm-1": 69, "speed_km_per_s": 4.3, "lifetime_ps": 4.8, "percent_of_heat": 2.5}, {"branch": 1, "at": "q = (2/15, 1/15, 0)", "equivalent_wavevectors": 24, "frequency_cm-1": 27, "speed_km_per_s": 2.7, "lifetime_ps": 8.2, "percent_of_heat": 1.7}, {"branch": 2, "at": "q = (1/15, 0, 0)", "equivalent_wavevectors": 6, "frequency_cm-1": 16, "speed_km_per_s": 2.7, "lifetime_ps": 21, "percent_of_heat": 1.6}, {"branch": 1, "at": "q = (1/15, 0, 0)", "equivalent_wavevectors": 6, "frequency_cm-1": 16, "speed_km_per_s": 2.7, "lifetime_ps": 21, "percent_of_heat": 1.6}, {"branch": 1, "at": "q = (1/15, 1/15, 0)", "equivalent_wavevectors": 12, "frequency_cm-1": 14, "speed_km_per_s": 1.7, "lifetime_ps": 29, "percent_of_heat": 1.5}], "heat_capacity_weighted_anharmonic_linewidth_percent_of_frequency": 4.7, "cubic_forces_at_classical_thermal_displacements_percent_of_harmonic": 27, "four_phonon_percent_of_heat_carrying_phonons_scattering": 15, "tunnelling_percent_of_conductivity": 6}, "ground_state": {"method": "r²SCAN", "program": "dft", "energy_above_hull_meV_per_atom": 0, "magnetic_order": "none"}, "notes_on_the_results": {"notes": ["The conductivity would be 19% higher without four-phonon scattering, and unchanged in the relaxation-time approximation.", "Our own correction for the longest sound waves, which phono3py's mesh samples poorly, gives 9% of the conductivity.", "At 600 K its phonons are strongly damped. Heat then also shifts their frequencies, which is left out, and can change the value by a third or more.", "A separate calculation of its harmonic spectrum, by frozen waves, found no imaginary mode at its own wavevectors."]}, "run_times": {"this_property": ["Drawing of randomly displaced supercells: 1 s on 4 vCPUs (Intel Xeon).", "r²SCAN single point, 64 runs: from 14 s (16 atoms, 105 k-points) to 3.2 min (32 atoms, 144 k-points) on 16 vCPUs, summing to 50 min.", "r²SCAN single point, 12 runs: from 32 s (16 atoms, 4×4×4 k-mesh) to 60 s (16 atoms, 84 k-points) on 4 vCPUs, summing to 9.5 min.", "phono3py and FourPhonon, phonon Boltzmann transport with three-phonon scattering and randomly sampled four-phonon processes, after a fit of force constants to given forces (4 atoms, 3,375 three-phonon q-points): 69 s on 16 vCPUs (AMD EPYC).", "Together these used 14 vCPU-hours."]}}